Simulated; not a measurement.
{"formula": "RhV3O9", "space_group": "C2/c", "property": "elastic stiffness", "method": {"name": "r²SCAN, from the stresses under strains of about 1% with the atoms relaxed, at 0 K", "program": "dft", "known_error": "In our tests of r²SCAN on semiconductors and insulators without moments, the bulk modulus was typically 6% from the measured one (167 crystals), and the shear modulus 4%, mostly too high (57)."}, "notes": ["The constants are the independent ones, in Voigt's notation, with x along a and y in the plane of a and b.", "The first three moduli are a polycrystal's, as Hill's means of Reuss's and Voigt's bounds, and they give the sound speeds and the Debye temperature. The hydrostatic bulk modulus is a single crystal's, in the limit of zero pressure. The minimum conductivity is Cahill's estimate of what vibrations alone would carry in the same solid fully disordered, at high temperature, and isn't the crystal's.", "An elastically stable crystal can still have unstable vibrations."], "caution": "The crystal's structure or ground state is in some doubt; see the notes after the results.", "structure": {"cell": {"a": 13.935, "b": 6.967, "c": 9.969, "beta": 125.88}, "sites": [["Rh", "4c", 0.25, 0.25, 0], ["V", "4e", 0, 0.4777, 0.25], ["V", "8f", 0.1231, 0.101, 0.1824], ["O", "4a", 0, 0, 0], ["O", "8f", 0.075, 0.3292, 0.1974], ["O", "8f", 0.1002, 0.3889, 0.9119], ["O", "8f", 0.1611, 0.0361, 0.8431], ["O", "8f", 0.2353, 0.1239, 0.1666]], "relaxed_in": "r²SCAN", "starting_structure": "a calculated one from the Alexandria database"}, "values": {"bulk_modulus_GPa": 45.5, "shear_modulus_GPa": 27.9, "young_modulus_GPa": 69.5, "poisson_ratio": 0.25, "elastically_stable": true, "elastic_constants_GPa": {"C11": 68.2, "C12": 37.5, "C13": 18.8, "C22": 102, "C23": 37.7, "C33": 70.4, "C44": 20.7, "C55": 40.2, "C66": 39.1, "C15": -5.5, "C25": 8.7, "C35": 7.3, "C46": 4.8}, "density_g_per_cm3": 3.39, "hydrostatic_bulk_modulus_GPa": 43.4, "bulk_modulus_bounds_GPa": [43.4, 47.6], "shear_modulus_bounds_GPa": [26.1, 29.7], "universal_anisotropy_index": 0.79, "bulk_over_shear_modulus": 1.63, "young_moduli_along_x_y_z_GPa": [51.8, 67.8, 55.4], "linear_compressibilities_along_x_y_z_per_TPa": [10.5, 2.21, 10.3], "longitudinal_sound_speed_km_per_s": 4.94, "transverse_sound_speed_km_per_s": 2.87, "mean_sound_speed_km_per_s": 3.19, "debye_temperature_K": 384, "minimum_lattice_thermal_conductivity_W_per_m_K": 0.97}, "ground_state": {"method": "r²SCAN", "program": "dft", "energy_above_hull_meV_per_atom": 5, "magnetic_order": "none"}, "notes_on_the_results": {"notes": ["The remaining notes are on the crystal's structure and ground state.", "In our tests on compounds of Rh, Ir, Pd, Pt or Au with oxygen or a halogen, so narrow a gap in r²SCAN was typically 45 to 65% narrower than HSE06's, which may itself be too wide."]}, "run_times": {"this_property": ["r²SCAN relaxation in a fixed cell for the elastic constants, 9 runs (26 atoms, 144 k-points): from 24 s (2 steps) to 94 s (6 steps) on 16 vCPUs (AMD EPYC), summing to 8.9 min.", "r²SCAN single point for the elastic constants (26 atoms, 144 k-points): 16 s on 16 vCPUs (AMD EPYC).", "Together these used 2.4 vCPU-hours."]}}